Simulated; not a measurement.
{"formula": "Cs2LiCo(CN)6", "space_group": "Fm-3m", "property": "refractive index and optical absorption", "method": {"name": "r²SCAN by independent particles, moved to HSE06's gap, without excitons, local fields, phonons or spin–orbit coupling", "program": "dft"}, "notes": ["The onsets share the error of HSE06's gap. In our tests on eight compounds of Cr, Fe, Co or Ni without moments, HSE06's gap was always wider than the measured one, by 0.5 to 2.3 eV, about as much as it lay above plain r²SCAN's.", "The remaining notes are on the crystal's structure and ground state.", "The gap in r²SCAN is typically 20 to 30% too narrow, by our tests.", "r²SCAN puts the magnetic metals Cr, Fe and Co too low in energy beside many of their compounds, so this crystal's energy above the hull may be too high."], "caution": "Some of these results are doubtful; see the notes after them.", "structure": {"cell": {"a": 10.463}, "sites": [["Cs", "8c", 0.25, 0.25, 0.25], ["Li", "4a", 0, 0, 0], ["Co", "4b", 0.5, 0.5, 0.5], ["C", "24e", 0.3213, 0, 0], ["N", "24e", 0.2103, 0, 0]], "relaxed_in": "r²SCAN", "starting_structure": "a calculated one from the Materials Project"}, "values": {"refractive_index_at_long_wavelengths": 1.65, "electronic_permittivity": 2.72, "refractive_index_at_589_nm": 1.67, "abbe_number": 52, "onset_of_direct_absorption_at_1_per_μm_eV": 6.94, "onset_above_band_gap_eV": 0.17, "onset_of_direct_absorption_at_10_per_μm_eV": 7.57, "direct_absorption_at_589_nm_per_μm": 0, "efficiency_of_an_ideal_solar_cell_0.5_μm_thick_by_direct_absorption_percent": 0.0}, "ground_state": {"method": "r²SCAN", "program": "dft", "energy_above_hull_meV_per_atom": 49, "magnetic_order": "none"}, "notes_on_the_results": {"notes": ["The shift to HSE06's gap, of 2.03 eV, is probably set by d or f levels. It would then be false for the other transitions, and this spectrum far from the real one.", "Every transition is moved up by 2.03 eV, which makes the least direct gap 6.84 eV, as in HSE06. The band gap in HSE06 is 6.77 eV, and without phonons nothing is absorbed between the two.", "The transition across r²SCAN's least direct gap, at X, is forbidden or nearly so: its Kane energy 2|p|²/m is under 0.01 eV. The first transition at that point whose mean Kane energy is 1 eV or more lies 0.74 eV higher.", "Up to 14 eV, the mean ε₂, smoothed, has 5 peaks, of which the lowest in energy and the most prominent are 3.9 at 7.7 eV, 4.3 at 9.0 eV, 5.9 at 10.0 eV and 2.8 at 13.2 eV.", "If this gap lies between the filled and the empty d levels of Co, HSE06 may overstate it, since in pyrite it sets such levels over 1 eV farther apart than GW does (Zhang and Jiang, 2021, Front. Chem. 9, 747972). The onsets would then be too high, and the index too low."], "on_the_method": {"known_error": "In our test on pyrite, in which so large a shift was set by d levels, this method put the edge of absorption over 1 eV too high."}}, "run_times": {"this_property": ["HSE06 single point with band energies (16 atoms, 16 k-points, bands at 3 k-points): 14 s on 16 vCPUs (AMD EPYC).", "r²SCAN single point with independent-particle optics, 2 runs (16 atoms, 4×4×4 k-mesh): 12 s (1 k-point for the optics, 40 empty bands) and 2.2 min (62 empty bands) on 4 vCPUs (AMD EPYC).", "Together these used 13 vCPU-minutes."]}}